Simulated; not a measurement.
{"formula": "Ag2Cu2F5", "space_group": "Imma", "property": "a calculation that gave no result", "of": {"calculation": "magnetocrystalline anisotropy", "settings": {"functional": "r2SCAN", "self-consistent": false}}, "method": {"name": "magnetocrystalline anisotropy, for the crystal as relaxed in r²SCAN+U (U = 3 eV on Cu)", "program": "dft"}, "notes": ["The remaining notes are on the crystal's structure and ground state.", "In our tests on five chlorides and bromides, the gap in r²SCAN with a U was up to 1.5 eV too narrow. We have tested no fluoride, whose gap may be several eV too narrow.", "r²SCAN+U can choose the wrong magnetic order, or give one to a crystal that really has none.", "Where Cu is beyond divalent, the gap and the moments can be false: r²SCAN with a U gave both to LaCuO₃, whose films are paramagnetic metals (Wang et al., arXiv:2504.07369, 2025)."], "structure": {"cell": {"a": 5.339, "b": 16.091, "c": 5.344}, "sites": [["Ag", "8h", 0, 0.1493, 0.4664], ["Cu", "4a", 0, 0, 0], ["Cu", "4e", 0, 0.25, 0.899], ["F", "4c", 0.25, 0.25, 0.25], ["F", "8g", 0.25, 0.0282, 0.25], ["F", "8h", 0, 0.1311, 0.9046]], "relaxed_in": "r²SCAN+U (U = 3 eV on Cu)", "starting_structure": "a calculated one from the Alexandria database"}, "ground_state": {"method": "r²SCAN+U", "program": "dft", "energy_above_hull_meV_per_atom": 122, "magnetic_order": "antiferromagnetic"}, "notes_on_the_results": {"notes": ["The anisotropy is not settled, since r²SCAN loses the gap that the crystal has in its ground state; and since the spins' response to spin–orbit coupling could not be solved in second variation. The finest k-mesh has 189 points, with a smearing of 0.1 eV.", "The remaining notes are on the crystal's structure and ground state.", "The crystal's relaxation began in space group Cm with 18 atoms in the primitive cell, and ended within 0.03 Å of the higher symmetry of space group Imma."]}, "run_times": {"this_calculation": ["r²SCAN single point with force-theorem magnetic anisotropy, stopped by an error (18 atoms, 75 k-points, spin-polarised): 3.0 min on 16 vCPUs (Intel Xeon).", "r²SCAN single point, 2 runs (18 atoms, spin-polarised): 2.0 min (75 k-points) and 2.9 min (189 k-points) on 16 vCPUs (Intel Xeon).", "pymatgen, Ewald sums of magnetic dipoles: 2 s on 4 vCPUs (AMD EPYC).", "Together these used 2.1 vCPU-hours."]}}